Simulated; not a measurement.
{"formula": "La2(SO4)3", "space_group": "R-3c", "property": "Bader charges", "method": {"name": "r²SCAN, with Bader's analysis of the density", "program": "our DFT code", "known_error": "In our tests on over 100 crystals, our DFT code's and VASP's mean charges of an element differed by 0.01 e in the median, and by about 0.3 e at most, in perchlorates, where our DFT code's match a calculation with all the electrons."}, "notes": ["A Bader charge is not an oxidation state: in a salt it's usually smaller, and in an alloy it also counts how the atoms share the space.", "Our own script averages the atoms' charges, and gives any maximum of the density on a bond between two like atoms of a non-metal or metalloid to those atoms.", "The remaining notes are on the crystal's structure and ground state.", "The gap in r²SCAN is typically 20 to 30% too narrow, by our tests."], "caution": "The crystal's structure or ground state is in some doubt; see the notes after the results.", "structure": {"cell": {"a": 9.681, "c": 24.652}, "sites": [["La", "12c", 0, 0, 0.1412], ["S", "18e", 0.2809, 0, 0.25], ["O", "36f", 0.0351, 0.2266, 0.9091], ["O", "36f", 0.0233, 0.2053, 0.2016]], "relaxed_in": "r²SCAN", "starting_structure": "a calculated one from the Materials Project"}, "values": {"mean_charges_e": {"La": 2.38, "S": 4.14, "O": -1.43}, "mean_basin_volumes_Å3": {"La": 19.8, "S": 3.5, "O": 18.2}}, "ground_state": {"method": "r²SCAN", "program": "our DFT code", "energy_above_hull_meV_per_atom": 42, "magnetic_order": "none"}, "notes_on_the_results": {"notes": ["The basins leave out 19% of the cell, where the density is under 0.001 electrons per bohr³.", "The remaining notes are on the crystal's structure and ground state.", "The crystal lies 42 meV per atom above another structure of this formula, one built by analogy with a form of Pr₂S₃O₁₂, in space group C2/c."]}, "run_times": {"this_property": ["Our DFT code, r²SCAN single point with Bader charges (34 atoms, 4×4×4 k-mesh): 22 s on 16 vCPUs (AMD EPYC)."]}}